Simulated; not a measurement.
{"formula": "Ga0.933B0.067N", "space_group": "P6_3mc", "property": "random alloy", "of": {"alloy": "Ga1-xBxN", "x": 0.067}, "method": {"name": "r²SCAN on a special quasirandom cell of 120 atoms, at 0 K and without the entropy of mixing; the gap is HSE06's without spin–orbit coupling, self-consistent on one k-point, plus what a dense mesh adds in the end members, and with degenerate band edges averaged", "program": "The DFT code, and icet 4.0 for the arrangement", "known_error": "In our tests on 14 alloys of tetrahedral semiconductors, the gap (with spin–orbit coupling, where that was calculated) was on average 0.2 eV narrower than the measured one (mostly at low temperature)."}, "notes": ["In our tests two codes' mixing energies differed by up to 1.3 meV per atom, which here would be 0.04 eV in the interaction parameter.", "The cell holds only 4 B atoms, so it is a rough stand-in for a random alloy, above all for the bowing.", "The distances are means over each shared site's 4 nearest atoms.", "Our list of phases has no other structure of this formula, so none was compared."], "values": {"band_gap_eV": 3.39, "band_gap_with_spin_orbit_eV": 3.39, "gap_type": "direct", "valence_top_at": "Γ", "conduction_bottom_at": "Γ", "bowing_at_this_x_eV": 4.36, "end_members_gaps_in_this_structure_eV": {"GaN": 3.2, "BN": 6.53}, "mixing_energy_meV_per_atom": 60.3, "interaction_parameter_eV_per_shared_site": 1.939, "formation_energy_eV_per_atom": -0.636, "density_g_per_cm3": 6.06, "volume_Å3_per_atom": 10.94, "volume_above_vegards_law_percent": 0.1, "mean_nearest_neighbour_distances_Å": {"Ga–N": 1.94, "B–N": 1.67}}, "structure": {"cell": {"a": 3.141, "c": 5.121}, "sites": [[{"Ga": 0.933, "B": 0.067}, "2b", "1/3", "2/3", 0], ["N", "2b", "1/3", "2/3", 0.3767]], "relaxed_in": "r²SCAN", "starting_structure": "one between the relaxed GaN and BN, both begun in the structure of GaN, which is a calculated one from the Materials Project"}, "ground_state": {"method": "r²SCAN", "program": "dft", "energy_above_hull_meV_per_atom": 66}, "notes_on_the_results": {"notes": ["The bowing is of the gap at Γ, which is 3.20 eV in GaN and 10.10 in BN.", "Among measured and predicted phases the hull is of GaN (P6_3mc) and BN (P6_3/mmc), and lies 6 meV per atom below the end members in this structure, from which the mixing energy is taken.", "The structure is the supercell's average, in GaN's symmetry, and the atoms lie up to 0.32 Å from its sites. A learned potential took the relaxation's first steps, and DFT finished it.", "The formation energy is relative to α-rhombohedral B, α-Ga and N₂ molecules."]}, "run_times": {"this_property": ["r²SCAN single point, 6 runs (4 atoms): from 2 s (2,025 k-points) to 16 s (245 k-points, spin-polarised) on 4 vCPUs, summing to 38 s.", "r²SCAN relaxation, 2 runs (4 atoms): 5 s (486 k-points, 6 steps) and 16 s (245 k-points, 4 steps) on 4 vCPUs.", "r²SCAN relaxation (120 atoms, 2×2×2 k-mesh, 5 steps): 7.6 min on 16 vCPUs (Intel Xeon).", "r²SCAN single point with band energies, 7 runs (4 atoms): from 1 s (486 k-points, bands at 22 k-points) to 13 s (245 k-points, bands at 125 k-points) on 4 vCPUs, summing to 26 s.", "r²SCAN single point with band energies (120 atoms, 1 k-point, bands at 4 k-points): 2.0 min on 16 vCPUs (Intel Xeon).", "The learned potential PET-MAD, first guess at the structure, which DFT may not use (4 atoms): 9 s on 4 vCPUs (Intel Xeon).", "The learned potential PET-MAD, relaxations of the shaken end members, with the choice of their supercell (120 atoms): 45 s on 4 vCPUs (Intel Xeon).", "HSE06 single point with band energies, 4 runs (4 atoms, bands at 3 k-points): from 6 s (30 k-points) to 33 s (245 k-points) on 16 vCPUs, summing to 59 s.", "icet and the learned potential PET-MAD, search for a special quasirandom structure, and its relaxation to start DFT from (120 atoms): 43 s on 4 vCPUs (Intel Xeon).", "r²SCAN+SOC single point with band energies, 2 runs (4 atoms, 30 k-points, bands at 3 k-points): 3 to 8 s each on 4 vCPUs (AMD EPYC).", "HSE06 single point with unfolded bands (120 atoms, 1 k-point, bands at 2 k-points): 17 min on 16 vCPUs (Intel Xeon).", "Together these used 7.6 vCPU-hours.", "Its runs, timed or not, include those on its pure end members."]}}